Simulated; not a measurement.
{"formula": "MnH2Cl6", "space_group": "C2/c", "property": "band gap", "method": {"name": "HSE06, without phonons or spin–orbit coupling", "program": "dft", "known_error": "In our tests on 44 magnetic insulators of 3d metals, HSE06 missed the measured gap, mostly an edge of absorption, by 0.7 eV on average, and was usually too wide."}, "notes": ["The least direct gap is taken within one spin.", "HSE06's band edges were sought on its k-mesh, at points where the ground state's bands lie at or near their edges, and where its own levels pointed to a narrower gap. So a place that symmetry doesn't fix is usually taken from those bands, and is only rough.", "Coordinates of k are in the reciprocal axes of the conventional cell.", "The remaining notes are on the crystal's structure and ground state.", "r²SCAN+U+rVV10 can choose the wrong magnetic order, or give one to a crystal that really has none."], "caution": "The crystal's structure or ground state is in some doubt; see the notes after the results.", "values": {"band_gap_eV": 1.7, "gap_type": "between opposite spins", "valence_top_at": "zone-boundary point k = (1, 0, 0)", "conduction_bottom_at": "near k = (0.08, 0, −0.2)", "least_direct_gap_eV": 1.86, "least_direct_gap_at": "zone-boundary point k = (1, 0, 0)", "sizes_of_the_largest_moments_within_atomic_spheres_μB": {"Mn": 3.05}}, "structure": {"cell": {"a": 12.317, "b": 10.762, "c": 5.838, "beta": 96.37}, "sites": [["Mn", "4e", 0, 0.0901, 0.25], ["H", "8f", 0.1258, 0.4767, 0.8062], ["Cl", "8f", 0.1053, 0.0721, 0.5988], ["Cl", "8f", 0.1103, 0.2291, 0.1331], ["Cl", "8f", 0.1302, 0.4075, 0.6243]], "relaxed_in": "r²SCAN+U+rVV10 (U = 1.7 eV on Mn)", "starting_structure": "a calculated one from the Alexandria database"}, "ground_state": {"method": "r²SCAN+U+rVV10", "program": "dft", "energy_above_hull_meV_per_atom": 52, "band_gap_eV": 0.75, "magnetic_order": "ferromagnetic", "kind_of_order_is_decided_in_this_method": false}, "notes_on_the_results": {"notes": ["The valence top is in the minority spin, and the conduction bottom in the other.", "The remaining notes are on the crystal's structure and ground state.", "The magnetic order is undecided, since the lowest states are too close to rank with confidence.", "The gap depends on the order: in r²SCAN+U+rVV10 and on the same k-points, another state, with opposed spins and no net moment, has a gap that is 0.06 eV wider."]}, "run_times": {"this_property": ["HSE06 single point with band energies (18 atoms, 24 k-points, bands at 4 k-points, spin-polarised): 28 s on 16 vCPUs (AMD EPYC)."]}}